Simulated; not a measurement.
{"formula": "Zn4P6ON12", "space_group": "I-43m", "property": "point defect", "of": {"defect": "interstitial O"}, "method": {"name": "HSE06 supercell at one k-point, with the atoms held where r²SCAN left them after a search in PBEsol, and corrected for its size", "program": "VASP 6.6.1, with our DFT code for the band gap and the permittivities, and pydefect 0.10.1 for the correction", "known_error": "This sort of defect wasn't checked systematically, but donors' levels deeper than 0.1 eV were 0.3 eV from measured ones on average, and anion vacancies' 0.5 eV."}, "notes": ["Only its likeliest places were calculated, so a lower one may have been missed. Only the nearest neighbours are listed, so longer bonds may be left out.", "The remaining notes are on the crystal's structure and ground state.", "The gap in r²SCAN is typically 20 to 30% too narrow, by our tests."], "caution": "Some of these results are doubtful; see the notes after them.", "values": {"host_band_gap_eV": 4.64, "stable_charges": [0, -2], "further_charges_may_be_stable": true, "transition_levels": [{"charges": "0/-2", "above_valence_band_eV": 3.14, "below_conduction_band_eV": 1.49}]}, "structure": {"cell": {"a": 8.023}, "sites": [["Zn", "8c", 0.1483, 0.1483, 0.1483], ["P", "12d", 0.25, 0.5, 0], ["O", "2a", 0, 0, 0], ["N", "24g", 0.1374, 0.1374, 0.4015]], "relaxed_in": "r²SCAN", "starting_structure": "a calculated one from the Materials Project"}, "ground_state": {"method": "r²SCAN", "program": "our DFT code", "energy_above_hull_meV_per_atom": 0, "magnetic_order": "none"}, "notes_on_the_results": {"notes": ["Charges from +2 to −2 were calculated, in a supercell of 92 atoms whose images lie 11.3 Å apart. There, at one mean-value k-point, away from Γ, VASP relaxed 16 defect structures with PBEsol, and then, with r²SCAN, the best at each charge that the defect held. A relaxation stops, often at its first step in the second functional, once it is predicted to gain under 4 meV more in the first or 8 meV in the second, and that gain is counted. One that runs out of steps may have up to 50 meV left. The size correction (after Kumagai and Oba) uses a static permittivity of 8.6.", "VASP then ran HSE06 on four of the defect's structures and on the perfect cell, with the atoms held. Those are the states that were stable in r²SCAN or might become so, and the hybrid hasn't tested any other charge. The valence-band top is the perfect cell's highest level, moved by r²SCAN's step from its k-point to the true top, and the gap of 4.6 eV is HSE06's by our DFT code.", "As the Fermi level rises through the gap, the defect's charge goes from 0 to −2. (0/−2) lies 3.14 eV above the valence-band top and 1.49 eV below the conduction-band bottom. It takes more than one electron at once, but there the charge −1 lies 0.01 eV higher, so near that a negative U isn't shown. No positive state was found to be stable in the gap (though the crossing (+1/0) lies only 0.04 eV inside the valence band).", "Counting from the valence-band top, the study from r²SCAN's energies, in the same gap, has (0/−1) at 2.82 eV; (−1/−2) at 3.12 eV.", "At a charge of −2, it has 3 Zn at 1.98 Å and 1 O at 2.40 Å. At a charge of 0, it has 1 O at 1.47 Å, and one O atom has moved 0.7 Å away from it.", "At a charge of +1, HSE06 leaves a force of 0.9 eV/Å, net of any in the perfect cell, on an atom of a localised state that misses being stable by 0.04 eV, so that state might gain up to some tenths of an eV by relaxing.", "HSE06 often makes so wide a gap too narrow, by a few tenths of an eV or, in the widest, by over 2 eV, so levels may lie further from one edge or both than is given, and one just inside the true gap may be missed."]}, "run_times": {"this_property": ["Our DFT code, r²SCAN single point (23 atoms, 32 k-points): 6 s on 4 vCPUs (Intel Xeon 6975P-C).", "Our DFT code, HSE06 single point with band energies (23 atoms, 3×3×3 k-mesh, bands at 4 k-points): 37 s on 16 vCPUs (AMD EPYC).", "Our DFT code, r²SCAN single point with band energies (23 atoms, 5×5×5 k-mesh, bands at 4 k-points): 12 s on 4 vCPUs (Intel Xeon 6975P-C).", "Our DFT code, r²SCAN DFPT Γ-point phonons, permittivity and Born charges with their ground state (23 atoms, 32 k-points, further k-points of its own for the field's response): 49 s on 16 vCPUs (AMD EPYC).", "pydefect, finite-size charge corrections, 18 runs: 2 to 3 s each on 4 vCPUs, summing to 39 s.", "Its runs, timed or not, include those on the perfect crystal, and the semilocal search for the defect's structures."]}}